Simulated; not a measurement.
{"material": "amorphous Al₅₃Si₄₇ oxynitride with 15% N", "family": "amorphous high-κ oxides", "design": {"base": "Al", "second": "Si", "second_percent": 47, "third": null, "third_percent": 0, "fourth": null, "fourth_percent": 0, "nitrogen": 15}, "nominal_atomic_percent": {"Al": 20.28, "N": 9.26, "O": 52.48, "Si": 17.98}, "method": "One cell of this glass, which learned potentials quenched from the melt and DFT then relaxed. One cell's values scatter about the glass's. Springs kept the hot anions from pairing. So fast a quench leaves more disorder than a real glass has, and the composition may really crystallise or unmix. VASP then calculated the cells in r²SCAN+rVV10 at one k-point, without spin. A cell counts as relaxed if no force is over 0.15 eV/Å. A learned potential proposes how the ions follow a strain or a field, and directions in which it slides are pinned. That can leave one cell's modulus a fifth too high. The moduli are Voigt's averages, an upper bound. Neighbours are counted within 1.32 times the cation's usual distance to its three nearest anions, and their means are over the cations. The mean bond length averages each kind of bond's median. The formation energy is from the elements' crystals and molecules, whose runs had their own cutoff and k-meshes, with no correction. The electrons' responses are plain r²SCAN's. The spectrum is of independent electrons on a finer mesh, with the empty bands raised by HSE06's shift. Tauc's line is fitted where α is 30,000 to 200,000 per cm, and no gap is given where it ends well below the cells' lowest transitions. The index is at 633 nm, from ε∞ in a finite field, with that spectrum's dispersion.", "check_against_measurements": {"summary": "Against measurements on dense films and bulk glasses of oxides and oxynitrides, this method's mean error, and its root-mean-square error in a change, were: density 1% low and 5% (45 cases); Young's modulus 18% low and 21% (29 cases); index 1% high and 3% (34 cases); dielectric constant κ 3% low and 37% (76 cases); Tauc gap 13% low and 23% (31 cases, and 1 with no value). Over amorphous materials of all sorts, they were 1% high and 2% for 50 bond lengths, and 1% high and 13% for 53 coordination numbers. No formation energy or thermal conductivity was compared.", "properties": {"density": {"bar": "met", "least_change_taken_as_resolved": "12%"}, "Young's modulus": {"bar": "missed, with an error in a change of 21% (23% among films), against a bar of 11% and 64% for predicting no change", "least_change_taken_as_resolved": "26%"}, "refractive index": {"bar": "missed, with an error in a change of 4.1% among films, against a bar of 3.5% and 19% for predicting no change", "least_change_taken_as_resolved": "7%"}, "dielectric constant κ": {"bar": "missed, with an error in a change of 37% (45% among films), against a bar of 15% and 90% for predicting no change", "least_change_taken_as_resolved": "57%"}, "Tauc gap": {"bar": "missed, with an error in a change of 23%, against a bar of 9% and 39% for predicting no change", "least_change_taken_as_resolved": "26%"}, "mean bond length": {"bar": "missed, with an error in a change of 2.7% among films, against a bar of 2% and 22% for predicting no change", "least_change_taken_as_resolved": "4%"}, "mean coordination number": {"bar": "missed, with an error in a change of 13% (15% among films), against a bar of 10% and 69% for predicting no change", "least_change_taken_as_resolved": "17%"}}}, "atoms_in_the_cell": {"Al": 21, "N": 9, "O": 54, "Si": 18}, "density_g_per_cm3": 2.809, "youngs_modulus_gpa": 121.785, "mean_coordination": 4.154, "mean_bond_length_angstrom": 1.748, "formation_energy_ev_per_atom": -2.751, "static_dielectric_constant": 6.743, "refractive_index": 1.659, "tauc_gap_ev": 5.48, "bulk_modulus_gpa": 92.859, "shear_modulus_gpa": 47.52, "electronic_dielectric_constant": 2.707, "hse06_gap_between_levels_at_gamma_ev": 4.538, "failures": [], "structure_from_the_learned_potential": {"cubic_cell_side_angstrom": 10.699, "positions_angstrom": {"Al": [[4.569, 7.695, 4.802], [9.222, 1.195, 7.057], [0.126, 3.512, 6.067], [6.766, 6.949, 3.556], [2.675, 9.773, 0.99], [6.017, 2.022, 5.857], [4.233, 1.258, 8.478], [2.507, 0.39, 3.978], [3.578, 5.653, 3.175], [7.226, 10.073, 4.444], [7.696, 10.201, 9.408], [1.523, 2.999, 3.533], [7.964, 10.204, 1.35], [8.408, 7.619, 9.944], [4.797, 4.417, 0.451], [2.002, 5.939, 6.836], [5.768, 9.911, 7.044], [8.749, 8.977, 6.969], [6.947, 4.628, 9.502], [4.756, 8.976, 9.666], [8.218, 3.698, 1.477]], "N": [[2.0, 9.89, 5.384], [4.678, 3.39, 5.872], [10.366, 8.858, 4.004], [9.514, 4.662, 6.558], [0.052, 2.117, 7.164], [5.107, 5.908, 4.317], [2.837, 2.172, 7.758], [6.586, 3.6, 0.467], [8.036, 2.342, 5.878]], "O": [[1.621, 9.77, 2.333], [7.499, 6.223, 9.577], [2.837, 0.735, 0.466], [2.357, 4.52, 3.426], [9.382, 2.915, 0.42], [4.044, 10.388, 3.226], [4.174, 5.862, 1.386], [7.023, 4.733, 5.597], [8.776, 5.318, 1.541], [4.293, 8.782, 0.75], [4.555, 7.413, 9.103], [6.213, 7.298, 1.928], [5.114, 4.896, 9.476], [10.685, 6.282, 4.865], [5.219, 5.933, 7.005], [6.093, 9.637, 8.757], [1.895, 8.971, 10.365], [9.877, 7.255, 0.016], [2.875, 7.204, 5.742], [1.846, 4.232, 6.166], [3.708, 7.562, 3.066], [7.314, 3.745, 8.059], [5.231, 1.723, 9.777], [8.833, 7.39, 6.363], [2.062, 8.673, 7.765], [9.974, 10.198, 6.393], [9.656, 10.283, 1.681], [3.66, 10.245, 8.935], [7.38, 0.777, 0.223], [8.631, 0.519, 4.178], [4.421, 8.99, 6.249], [2.316, 2.062, 5.057], [7.314, 9.767, 6.213], [8.683, 8.834, 8.666], [2.738, 1.793, 2.834], [10.421, 2.896, 4.359], [0.426, 4.953, 0.391], [5.426, 1.527, 1.766], [7.633, 9.015, 0.136], [8.089, 2.871, 3.022], [8.243, 0.685, 8.314], [2.944, 5.543, 8.2], [6.181, 8.41, 4.415], [3.534, 3.317, 0.742], [0.49, 0.459, 3.917], [1.072, 2.697, 1.528], [1.105, 0.291, 8.77], [8.452, 7.018, 3.617], [5.959, 0.862, 4.471], [0.978, 2.76, 9.675], [0.498, 6.573, 7.326], [5.314, 0.915, 7.066], [6.752, 10.176, 2.644], [0.122, 6.768, 2.346]], "Si": [[9.963, 6.263, 6.358], [8.024, 3.952, 6.634], [3.018, 2.956, 6.251], [10.04, 7.191, 3.696], [2.756, 8.762, 6.328], [5.422, 0.453, 2.951], [2.639, 2.111, 1.241], [6.183, 1.906, 0.333], [8.809, 2.149, 4.249], [2.04, 9.726, 8.989], [4.437, 5.981, 8.439], [4.663, 7.458, 1.702], [5.422, 4.94, 5.707], [10.116, 6.072, 1.037], [0.197, 3.362, 0.25], [0.316, 9.971, 5.145], [1.22, 1.873, 8.322], [0.069, 9.962, 2.75]]}}, "structure_relaxed_by_dft": {"cubic_cell_side_angstrom": 10.683, "positions_angstrom": {"Al": [[4.568, 7.69, 4.79], [9.207, 1.19, 7.05], [0.133, 3.508, 6.062], [6.758, 6.937, 3.548], [2.668, 9.753, 0.988], [6.007, 2.027, 5.855], [4.225, 1.247, 8.468], [2.493, 0.381, 3.969], [3.564, 5.654, 3.172], [7.219, 10.054, 4.435], [7.688, 10.197, 9.4], [1.521, 2.989, 3.533], [7.95, 10.189, 1.354], [8.394, 7.612, 9.928], [4.774, 4.413, 0.443], [1.995, 5.942, 6.821], [5.761, 9.902, 7.034], [8.726, 8.953, 6.952], [6.933, 4.617, 9.492], [4.761, 8.972, 9.657], [8.205, 3.701, 1.469]], "N": [[1.997, 9.883, 5.394], [4.672, 3.394, 5.87], [10.35, 8.84, 4.003], [9.506, 4.651, 6.572], [0.056, 2.103, 7.146], [5.11, 5.902, 4.297], [2.831, 2.16, 7.752], [6.566, 3.607, 0.474], [8.029, 2.334, 5.873]], "O": [[1.627, 9.762, 2.339], [7.499, 6.208, 9.552], [2.823, 0.728, 0.46], [2.347, 4.518, 3.431], [9.357, 2.916, 0.402], [4.035, 10.369, 3.247], [4.172, 5.858, 1.381], [7.021, 4.717, 5.587], [8.78, 5.314, 1.52], [4.294, 8.79, 0.752], [4.568, 7.407, 9.103], [6.211, 7.292, 1.919], [5.106, 4.889, 9.458], [10.666, 6.255, 4.853], [5.218, 5.939, 6.987], [6.088, 9.643, 8.747], [1.886, 8.936, 10.363], [9.88, 7.251, 10.672], [2.876, 7.191, 5.728], [1.84, 4.231, 6.167], [3.7, 7.561, 3.06], [7.293, 3.731, 8.052], [5.223, 1.712, 9.765], [8.8, 7.37, 6.339], [2.071, 8.633, 7.764], [9.948, 10.177, 6.391], [9.647, 10.261, 1.67], [3.65, 10.223, 8.925], [7.367, 0.781, 0.234], [8.614, 0.519, 4.163], [4.42, 8.975, 6.24], [2.313, 2.058, 5.049], [7.303, 9.76, 6.205], [8.659, 8.821, 8.648], [2.727, 1.784, 2.826], [10.407, 2.896, 4.353], [0.44, 4.944, 0.37], [5.409, 1.535, 1.773], [7.621, 9.001, 0.139], [8.081, 2.872, 3.011], [8.237, 0.707, 8.322], [2.94, 5.549, 8.182], [6.18, 8.403, 4.405], [3.514, 3.315, 0.734], [0.489, 0.454, 3.918], [1.055, 2.695, 1.535], [1.091, 0.267, 8.753], [8.444, 6.996, 3.597], [5.957, 0.87, 4.47], [0.985, 2.724, 9.674], [0.493, 6.59, 7.303], [5.304, 0.916, 7.055], [6.732, 10.163, 2.639], [0.136, 6.765, 2.331]], "Si": [[9.939, 6.25, 6.346], [8.016, 3.943, 6.633], [3.015, 2.95, 6.248], [10.032, 7.175, 3.685], [2.754, 8.75, 6.326], [5.407, 0.457, 2.958], [2.622, 2.106, 1.233], [6.17, 1.913, 0.338], [8.798, 2.147, 4.244], [2.03, 9.69, 8.984], [4.437, 5.981, 8.425], [4.659, 7.457, 1.694], [5.42, 4.94, 5.69], [10.122, 6.071, 1.016], [0.196, 3.352, 0.244], [0.317, 9.951, 5.149], [1.217, 1.851, 8.307], [0.071, 9.942, 2.748]]}}, "run_times": ["melt and quench on the learned potential PET-MAD-S 1.6 (with VASP's single points, to correct its pressure), 6 runs (97 to 102 atoms): 3,595 to 14,455 s each on 4 vCPUs (AMD EPYC, Intel Xeon).", "r²SCAN+rVV10 relaxation in VASP, 6 runs (97 to 102 atoms): 211 to 475 s each on 16 vCPUs (AMD EPYC, Intel Xeon).", "r²SCAN response to a field in VASP, 4 runs (99 to 102 atoms): 532 to 2,235 s each on 16 vCPUs (AMD EPYC, Intel Xeon).", "r²SCAN+rVV10 force constants in VASP, 4 runs (99 to 102 atoms): 295 to 705 s each on 16 vCPUs (AMD EPYC, Intel Xeon).", "r²SCAN+rVV10 elastic constants in VASP, 6 runs (97 to 102 atoms): 428 to 871 s each on 16 vCPUs (AMD EPYC, Intel Xeon).", "HSE06 levels in VASP, 4 runs (99 to 102 atoms): 140 to 185 s each on 16 vCPUs (AMD EPYC).", "r²SCAN optical spectrum in VASP, 4 runs (99 to 102 atoms): 440 to 639 s each on 16 vCPUs (AMD EPYC).", "r²SCAN response to a field in VASP (again, by damped steps, as the Born charges had missed their sum rule) (102 atoms): 2,132 s on 16 vCPUs (AMD EPYC)."]}